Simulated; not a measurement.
{"formula": "Ir2PdZn4", "space_group": "I4/mmm", "property": "Bader charges", "method": {"name": "r²SCAN, with Bader's analysis of the density", "program": "our DFT code", "known_error": "In our tests on over 100 crystals, our DFT code's and VASP's mean charges of an element differed by 0.01 e in the median, and by about 0.3 e at most, in perchlorates, where our DFT code's match a calculation with all the electrons."}, "notes": ["A Bader charge is not an oxidation state: in a salt it's usually smaller, and in an alloy it also counts how the atoms share the space.", "Our own script averages the atoms' charges, and gives any maximum of the density on a bond between two like atoms of a non-metal or metalloid to those atoms.", "Electrons between the atoms, as in an electride, count as an atom's unless the density has a maximum there.", "The values leave out spin–orbit coupling."], "structure": {"cell": {"a": 5.955, "c": 5.924}, "sites": [["Ir", "4c", 0, 0.5, 0], ["Pd", "2a", 0, 0, 0], ["Zn", "8f", 0.25, 0.25, 0.25]], "relaxed_in": "r²SCAN", "starting_structure": "a calculated one from the Alexandria database"}, "values": {"mean_charges_e": {"Ir": -0.83, "Pd": -0.42, "Zn": 0.52}, "mean_basin_volumes_Å3": {"Ir": 20.0, "Pd": 16.9, "Zn": 12.0}}, "ground_state": {"method": "r²SCAN", "program": "our DFT code", "energy_above_hull_meV_per_atom": 25, "magnetic_order": "none"}, "run_times": {"this_property": ["Our DFT code, r²SCAN single point with Bader charges (7 atoms, 864 k-points): 20 s on 4 vCPUs (AMD EPYC)."]}}